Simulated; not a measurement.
{"material": "amorphous Al₆₄Si₃₆ oxide", "family": "silicate glasses and oxynitrides", "design": {"base": "Si", "second": "Al", "second_percent": 64, "third": null, "third_percent": 0, "fourth": null, "fourth_percent": 0, "nitrogen": 0}, "nominal_atomic_percent": {"Al": 23.88, "O": 62.69, "Si": 13.43}, "method": "One cell of this glass, which learned potentials quenched from the melt and DFT then relaxed. One cell's values scatter about the glass's. Springs kept the hot anions from pairing. So fast a quench leaves more disorder than a real glass has, and the composition may really crystallise or unmix. VASP then calculated the cells in r²SCAN+rVV10 at one k-point, without spin. A cell counts as relaxed if no force is over 0.15 eV/Å. A learned potential proposes how the ions follow a strain or a field, and directions in which it slides are pinned. That can leave one cell's modulus a fifth too high. The moduli are Voigt's averages, an upper bound. Neighbours are counted within 1.32 times the cation's usual distance to its three nearest anions, and their means are over the cations. The mean bond length averages each kind of bond's median. The formation energy is from the elements' crystals and molecules, whose runs had their own cutoff and k-meshes, with no correction. The electrons' responses are plain r²SCAN's. The spectrum is of independent electrons on a finer mesh, with the empty bands raised by HSE06's shift. Tauc's line is fitted where α is 30,000 to 200,000 per cm, and no gap is given where it ends well below the cells' lowest transitions. The index is at 633 nm, from ε∞ in a finite field, with that spectrum's dispersion.", "check_against_measurements": {"summary": "Against measurements on dense films and bulk glasses of oxides and oxynitrides, this method's mean error, and its root-mean-square error in a change, were: density 1% low and 5% (45 cases); Young's modulus 18% low and 21% (29 cases); index 1% high and 3% (34 cases); dielectric constant κ 3% low and 37% (76 cases); Tauc gap 13% low and 23% (31 cases, and 1 with no value). Over amorphous materials of all sorts, they were 1% high and 2% for 50 bond lengths, and 1% high and 13% for 53 coordination numbers. No formation energy or thermal conductivity was compared.", "properties": {"density": {"bar": "met", "least_change_taken_as_resolved": "12%"}, "Young's modulus": {"bar": "missed, with an error in a change of 21% (23% among films), against a bar of 11% and 64% for predicting no change", "least_change_taken_as_resolved": "26%"}, "refractive index": {"bar": "missed, with an error in a change of 4.1% among films, against a bar of 3.5% and 19% for predicting no change", "least_change_taken_as_resolved": "7%"}, "dielectric constant κ": {"bar": "missed, with an error in a change of 37% (45% among films), against a bar of 15% and 90% for predicting no change", "least_change_taken_as_resolved": "45%"}, "Tauc gap": {"bar": "missed, with an error in a change of 23%, against a bar of 9% and 39% for predicting no change", "least_change_taken_as_resolved": "26%"}, "mean bond length": {"bar": "missed, with an error in a change of 2.7% among films, against a bar of 2% and 22% for predicting no change", "least_change_taken_as_resolved": "4%"}, "mean coordination number": {"bar": "missed, with an error in a change of 13% (15% among films), against a bar of 10% and 69% for predicting no change", "least_change_taken_as_resolved": "17%"}}}, "atoms_in_the_cell": {"Al": 24, "O": 64, "Si": 14}, "density_g_per_cm3": 2.59, "youngs_modulus_gpa": 73.621, "mean_coordination": 4.105, "mean_bond_length_angstrom": 1.731, "formation_energy_ev_per_atom": -3.059, "bulk_modulus_gpa": 52.279, "shear_modulus_gpa": 29.092, "failures": [], "structure_from_the_learned_potential": {"cubic_cell_side_angstrom": 10.999, "positions_angstrom": {"Al": [[2.066, 8.847, 3.44], [4.263, 10.888, 3.349], [0.903, 0.355, 10.91], [0.763, 3.579, 8.842], [10.312, 7.393, 3.346], [6.09, 2.254, 2.485], [6.187, 9.343, 1.233], [6.023, 6.089, 1.529], [8.302, 9.361, 6.789], [7.483, 8.61, 3.995], [7.765, 3.073, 6.074], [4.062, 7.846, 2.042], [3.118, 1.369, 9.316], [9.225, 9.686, 1.311], [2.303, 10.585, 7.889], [6.761, 4.65, 4.154], [4.034, 4.821, 3.369], [0.699, 8.326, 0.724], [4.894, 4.808, 6.485], [9.027, 7.094, 6.088], [0.343, 9.374, 5.763], [9.802, 4.04, 3.653], [10.245, 3.441, 0.452], [0.424, 5.101, 6.721]], "O": [[2.791, 7.298, 8.53], [9.915, 8.641, 6.337], [0.227, 10.999, 5.12], [0.811, 1.376, 2.953], [6.539, 10.615, 8.767], [7.048, 1.513, 5.997], [8.894, 2.938, 7.352], [3.427, 7.873, 3.908], [4.38, 1.73, 10.442], [2.842, 1.374, 7.509], [8.917, 10.089, 8.209], [2.35, 4.551, 3.376], [5.595, 7.71, 1.038], [1.476, 5.814, 5.534], [0.154, 3.733, 4.72], [10.792, 5.661, 3.321], [2.238, 1.839, 5.072], [2.159, 2.992, 9.738], [7.053, 5.761, 2.896], [1.09, 3.323, 7.116], [6.837, 2.722, 1.039], [4.523, 1.314, 2.222], [2.8, 5.444, 10.425], [5.148, 8.356, 8.898], [8.847, 7.478, 4.281], [2.401, 0.712, 0.757], [4.566, 5.755, 4.923], [8.591, 1.216, 9.553], [4.262, 7.957, 6.436], [3.824, 10.593, 8.827], [6.271, 5.135, 0.153], [0.933, 5.362, 8.515], [9.554, 0.094, 2.326], [6.496, 4.343, 5.943], [2.494, 10.573, 3.748], [1.712, 9.497, 6.781], [4.716, 9.545, 2.372], [7.569, 7.785, 6.694], [8.82, 4.397, 0.513], [3.655, 3.62, 6.423], [0.909, 7.305, 10.375], [4.871, 5.846, 7.835], [5.342, 10.125, 10.949], [8.297, 3.748, 4.449], [9.829, 5.652, 6.478], [6.973, 1.096, 3.405], [7.623, 10.068, 5.162], [0.066, 9.916, 0.358], [10.21, 3.215, 9.534], [10.794, 1.626, 0.531], [7.645, 9.189, 2.297], [8.176, 9.944, 10.871], [0.775, 4.27, 0.503], [5.411, 3.654, 3.423], [7.482, 3.513, 9.504], [10.222, 8.123, 1.767], [1.487, 0.397, 9.272], [3.242, 3.293, 1.139], [5.12, 0.026, 4.828], [0.576, 8.397, 4.195], [5.939, 7.922, 4.288], [9.873, 2.921, 2.309], [4.314, 6.043, 2.175], [2.212, 8.314, 1.748]], "Si": [[2.296, 4.052, 0.074], [1.362, 0.73, 4.303], [3.655, 1.702, 0.87], [7.322, 3.946, 0.084], [2.471, 2.578, 6.484], [8.728, 2.689, 8.913], [10.426, 1.385, 2.135], [4.603, 7.441, 4.964], [5.212, 9.91, 9.385], [8.058, 10.69, 9.41], [6.685, 0.458, 4.865], [4.327, 7.34, 7.957], [1.856, 6.407, 9.48], [1.093, 4.969, 4.22]]}}, "structure_relaxed_by_dft": {"cubic_cell_side_angstrom": 10.98, "positions_angstrom": {"Al": [[2.055, 8.825, 3.438], [4.249, 10.871, 3.35], [0.889, 0.355, 10.872], [0.769, 3.571, 8.829], [10.281, 7.376, 3.342], [6.078, 2.241, 2.483], [6.175, 9.335, 1.239], [6.011, 6.075, 1.513], [8.277, 9.339, 6.781], [7.47, 8.597, 3.988], [7.762, 3.07, 6.067], [4.059, 7.832, 2.041], [3.11, 1.362, 9.312], [9.206, 9.668, 1.31], [2.304, 10.573, 7.86], [6.76, 4.64, 4.143], [4.034, 4.81, 3.369], [0.687, 8.311, 0.722], [4.897, 4.802, 6.48], [8.993, 7.071, 6.09], [0.329, 9.364, 5.75], [9.79, 4.029, 3.649], [10.226, 3.44, 0.451], [0.423, 5.091, 6.713]], "O": [[2.794, 7.3, 8.521], [9.888, 8.62, 6.326], [0.208, 0.012, 5.106], [0.82, 1.385, 2.934], [6.522, 10.627, 8.762], [7.029, 1.515, 6.009], [8.91, 2.914, 7.33], [3.413, 7.856, 3.906], [4.394, 1.736, 10.414], [2.848, 1.377, 7.5], [8.895, 10.06, 8.201], [2.352, 4.54, 3.364], [5.596, 7.7, 1.033], [1.477, 5.805, 5.528], [0.16, 3.715, 4.712], [10.772, 5.649, 3.316], [2.242, 1.835, 5.057], [2.162, 2.986, 9.728], [7.047, 5.742, 2.876], [1.097, 3.319, 7.102], [6.811, 2.694, 1.023], [4.512, 1.306, 2.224], [2.801, 5.443, 10.408], [5.156, 8.351, 8.896], [8.82, 7.455, 4.279], [2.399, 0.721, 0.718], [4.567, 5.744, 4.916], [8.601, 1.213, 9.548], [4.27, 7.948, 6.433], [3.809, 10.573, 8.819], [6.229, 5.106, 0.141], [0.943, 5.35, 8.498], [9.542, 0.091, 2.329], [6.495, 4.338, 5.932], [2.483, 10.551, 3.736], [1.719, 9.486, 6.74], [4.707, 9.528, 2.378], [7.536, 7.768, 6.689], [8.788, 4.378, 0.498], [3.658, 3.618, 6.393], [0.894, 7.3, 10.349], [4.87, 5.834, 7.835], [5.325, 10.125, 10.945], [8.286, 3.732, 4.442], [9.807, 5.63, 6.463], [6.96, 1.09, 3.41], [7.602, 10.048, 5.163], [0.053, 9.902, 0.362], [10.199, 3.216, 9.523], [10.776, 1.627, 0.52], [7.631, 9.182, 2.301], [8.151, 9.926, 10.86], [0.778, 4.262, 0.516], [5.407, 3.644, 3.42], [7.46, 3.493, 9.465], [10.19, 8.101, 1.76], [1.468, 0.391, 9.236], [3.258, 3.292, 1.142], [5.098, 0.032, 4.835], [0.555, 8.386, 4.182], [5.927, 7.914, 4.27], [9.849, 2.921, 2.299], [4.31, 6.033, 2.176], [2.2, 8.294, 1.744]], "Si": [[2.301, 4.051, 0.085], [1.358, 0.731, 4.288], [3.665, 1.701, 0.862], [7.29, 3.924, 0.067], [2.477, 2.575, 6.469], [8.727, 2.681, 8.893], [10.409, 1.386, 2.125], [4.596, 7.43, 4.958], [5.202, 9.906, 9.379], [8.044, 10.676, 9.402], [6.667, 0.459, 4.875], [4.335, 7.332, 7.954], [1.853, 6.404, 9.461], [1.096, 4.956, 4.213]]}}, "run_times": ["melt and quench on the learned potential PET-MAD-S 1.6 (with VASP's single points, to correct its pressure), 6 runs (99 to 102 atoms): 2,758 to 7,194 s each on 4 vCPUs (AMD EPYC, Intel Xeon).", "r²SCAN+rVV10 relaxation in VASP, 6 runs (99 to 102 atoms): 201 to 359 s each on 16 vCPUs (AMD EPYC, Intel Xeon).", "r²SCAN response to a field in VASP, 4 runs (99 to 102 atoms): 758 to 1,826 s each on 16 vCPUs (AMD EPYC).", "r²SCAN+rVV10 force constants in VASP, 4 runs (99 to 102 atoms): 426 to 543 s each on 16 vCPUs (AMD EPYC).", "r²SCAN+rVV10 elastic constants in VASP, 6 runs (99 to 102 atoms): 780 to 1,011 s each on 16 vCPUs (AMD EPYC).", "HSE06 levels in VASP, 4 runs (99 to 102 atoms): 121 to 138 s each on 16 vCPUs (AMD EPYC).", "r²SCAN optical spectrum in VASP, 4 runs (99 to 102 atoms): 314 to 677 s each on 16 vCPUs (AMD EPYC, Intel Xeon)."]}